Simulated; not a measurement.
{"formula": "NbVRu2Sb2", "space_group": "Pm", "property": "effective masses", "method": {"name": "r²SCAN without spin–orbit coupling or phonons, as the bare bands' conductivity masses, averaged over each edge's carriers at 300 K", "program": "The DFT code and BoltzTraP2 26.3.1", "known_error": "We have no test on the edges of a gap that may lie between d levels, whose masses depend strongly on the functional."}, "notes": ["A carrier's mass is the harmonic mean over directions.", "The distance to the next band is the least at one k-point, among the states within 0.1 eV of the edge.", "Coordinates of k are in the reciprocal axes of the conventional cell."], "caution": "Some of these results are doubtful; see the notes after them.", "structure": {"cell": {"a": 8.605, "b": 4.309, "c": 12.909, "beta": 109.46}, "sites": [["Nb", "1a", 0, 0, 0], ["Nb", "1a", 0.2472, 0, 0.4987], ["Nb", "1a", 0.498, 0, -0.0001], ["Nb", "1b", 0.624, 0.5, 0.7487], ["V", "1a", 0.7482, 0, 0.4963], ["V", "1b", 0.1211, 0.5, 0.7461], ["V", "1b", 0.3749, 0.5, 0.25], ["V", "1b", 0.8728, 0.5, 0.25], ["Ru", "1a", 0.1832, 0, 0.8709], ["Ru", "1a", 0.4394, 0, 0.3735], ["Ru", "1a", 0.6874, 0, 0.8746], ["Ru", "1a", 0.931, 0, 0.372], ["Ru", "1b", 0.0648, 0.5, 0.1284], ["Ru", "1b", 0.3064, 0.5, 0.6243], ["Ru", "1b", 0.5612, 0.5, 0.1275], ["Ru", "1b", 0.8129, 0.5, 0.6205], ["Sb", "1a", 0.1252, 0, 0.2512], ["Sb", "1a", 0.3714, 0, 0.749], ["Sb", "1a", 0.6229, 0, 0.2496], ["Sb", "1a", 0.8736, 0, 0.7447], ["Sb", "1b", 0.2477, 0.5, 0.9984], ["Sb", "1b", 0.4999, 0.5, 0.4976], ["Sb", "1b", 0.751, 0.5, 0.003], ["Sb", "1b", 0.9944, 0.5, 0.4955]], "relaxed_in": "r²SCAN", "starting_structure": "a calculated one from the Open Quantum Materials Database"}, "values": {"electron_mass_mₑ": 0.49, "electron_masses_by_direction_mₑ": {"normal to the ab plane": 0.46, "along b": 0.5, "along a": 0.51}, "electron_density_of_states_mass_mₑ": 0.69, "effective_density_of_conduction_states_at_300_K_per_cm3": 1.4e+19, "conduction_bottom_at": "zone-boundary point k = (0, 0.5, 0.5)", "distance_to_the_next_conduction_band_eV": 0.03, "hole_mass_mₑ": 0.76, "hole_masses_by_direction_mₑ": {"at 4° from the normal to the ab plane": 0.7, "at 4° from a": 0.76, "along b": 0.82}, "hole_density_of_states_mass_mₑ": 1.2, "effective_density_of_valence_states_at_300_K_per_cm3": 3.3e+19, "valence_top_at": "zone-boundary point k = (0, 0.5, 0)", "distance_to_the_next_valence_band_eV": 0.0}, "ground_state": {"method": "r²SCAN", "program": "dft", "energy_above_hull_meV_per_atom": 16, "magnetic_order": "none"}, "notes_on_the_results": {"notes": ["HSE06 puts the valence top at zone-boundary point k = (0, 0, 0.5), so the holes' masses may differ from these.", "The gap of these bands, 0.40 eV, is well under HSE06's with spin–orbit coupling, 1.01, but HSE06 can overstate the gaps of such compounds, so either may be the nearer.", "The remaining notes are on the crystal's structure and ground state.", "In r²SCAN, a gap as narrow as this crystal's is often half the real one, or less."]}, "run_times": {"this_property": ["r²SCAN single point with band energies, 6 runs (24 atoms, 48 k-points): from 22 s (bands at 10 k-points) to 3.6 min (bands at 320 k-points) on 16 vCPUs (AMD EPYC), summing to 11 min.", "BoltzTraP2, band interpolation and Boltzmann transport (24 atoms, 14 bands, 530 irreducible k-points): 18 s on 4 vCPUs (Intel Xeon).", "Together these used 3.1 vCPU-hours."]}}